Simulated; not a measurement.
{"formula": "Pb2CdO2I2", "space_group": "C2/m", "property": "spin–orbit splittings at the band edges", "method": {"name": "r²SCAN with spin–orbit coupling", "program": "dft", "known_error": "In our tests on 11 semiconductors with no atom heavier than tellurium, r²SCAN's split-off energies were typically 5% under the measured ones (in Carrier and Wei, arXiv:cond-mat/0403409), while its gaps are usually too narrow, and its spin splittings have had only one test against measurement (Sakano et al., arXiv:1205.3005)."}, "notes": ["The bands, and so the gap, were made self-consistent with spin–orbit coupling, with no atom moved.", "The crystal has an inversion, which with time reversal keeps every level twofold, so no band's spins are split.", "Coordinates of k are in the reciprocal axes of the conventional cell.", "The remaining notes are on the crystal's structure and ground state.", "The gap in r²SCAN+rVV10 is typically 20 to 30% too narrow, by our tests.", "With spin–orbit coupling a gap in r²SCAN+rVV10 is usually too narrow, so it needn't be nearer the real one than the gap without."], "values": {"r²SCAN_gap_without_the_coupling_eV": 2.58, "r²SCAN_gap_with_the_coupling_eV": 2.33, "valence_top_at": "zone-boundary point k = (1, 0, 0)", "conduction_bottom_at": "near k = (1, 0, −0.38)", "valence_spin_splitting_meV": 0, "valence_spin_splitting_coefficient_α_eV_Å": 0, "conduction_spin_splitting_meV": 0, "conduction_spin_splitting_coefficient_α_eV_Å": 0}, "structure": {"cell": {"a": 12.535, "b": 4.02, "c": 8.35, "beta": 122.32}, "sites": [["Pb", "4i", 0.1941, 0, 0.7881], ["Cd", "2a", 0, 0, 0], ["O", "4i", 0.1915, 0, 0.0605], ["I", "4i", 0.4289, 0, 0.6808]], "relaxed_in": "r²SCAN+rVV10", "starting_structure": "a calculated one, made by putting other elements into a structure from the Materials Project or the Crystallography Open Database and relaxing it with the learned potential PET-OMat"}, "ground_state": {"method": "r²SCAN+rVV10", "program": "dft", "energy_above_hull_meV_per_atom": 0, "magnetic_order": "none"}, "notes_on_the_results": {"notes": ["Without the coupling, neither edge is a threefold level that lies clear of the other bands, so no split-off energy is given."]}, "run_times": {"this_property": ["r²SCAN single point, 2 runs (7 atoms): 14 s (216 k-points) and 15 s (60 k-points) on 4 vCPUs (Intel Xeon).", "r²SCAN single point with band energies, 3 runs (7 atoms, 60 k-points): from 8 s (bands at 32 k-points) to 11 s (bands at 33 k-points) on 4 vCPUs, summing to 29 s.", "r²SCAN+SOC single point with band energies (7 atoms, 60 k-points, with a search for the band edges over many further k-points): 10 s on 16 vCPUs (AMD EPYC).", "Together these used 6.5 vCPU-minutes."]}}